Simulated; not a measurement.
{"formula": "VNi3", "space_group": "I4/mmm", "property": "relaxed structure and ground state", "method": {"name": "PBEsol", "program": "VASP 6.6.1", "in_general": "The crystal is relaxed with density functional theory in VASP, a plane-wave PAW code, using PBEsol, a GGA functional, with spin. DFT starts from a learned potential's guess (PET-MAD or PET-OMat) where that lies near the starting structure, and from the starting structure too where the guess goes far. A few collinear magnetic orders are tried wherever a moment survives, and the relaxation keeps the starting symmetry unless such an order lowers it. All this is at 0 K, for perfectly ordered crystals, without zero-point energy, spin–orbit coupling, a Hubbard U or long-range dispersion forces. VASP gives the energies, forces and stresses, and our own optimiser moves the atoms and the cell, with the stress corrected for the finite cutoff."}, "values": {"volume_Å3_per_atom": 10.77, "density_g_per_cm3": 8.75, "formation_energy_eV_per_atom": -0.271, "band_gap_eV": 0.0, "magnetic_order": "none"}, "structure": {"cell": {"a": 3.482, "c": 7.11}, "sites": [["V", "2a", 0, 0, 0], ["Ni", "2b", 0, 0, 0.5], ["Ni", "4d", 0, 0.5, 0.25]], "relaxed_in": "PBEsol", "starting_structure": "a measured one from the Crystallography Open Database", "before_relaxation": {"space_group": "I4/mmm", "cell": {"a": 3.54, "c": 7.22}, "sites": [["V", "2a", 0, 0, 0], ["Ni", "2b", 0, 0, 0.5], ["Ni", "4d", 0, 0.5, 0.25]]}}, "measured": ["Measured at an unlisted temperature: a = 3.540 Å and c = 7.220 Å (High Temp. Alloys: Theory Des., Conf. Proc., page 115, 1984; COD 1537762). The relaxed volume is 4.7% smaller."], "notes_on_the_results": {"notes": ["Relaxed VNi₃: space group I4/mmm, 4 atoms in the primitive cell, 10.77 Å³ per atom, 8.75 g/cm³", "Neighbours: V has 12 Ni (4 at 2.46 and 8 at 2.49 Å) [cuboctahedron]. Ni1 has 4 V at 2.46 Å and 8 Ni at 2.49 Å [cuboctahedron]. Ni2 has 8 Ni (4 at 2.46 and 4 at 2.49 Å) and 4 V at 2.49 Å [cuboctahedron]. The shortest V–V distance is 3.48 Å.", "Formation energy: −0.271 eV per atom, from bcc V (space group Im-3m) and ferromagnetic fcc Ni (space group Fm-3m).", "Magnetism: no moments. No lower state came from starting with parallel spins.", "Band gap (PBEsol): none, so it is a metal. The density of states at the Fermi level, averaged over about 0.1 eV, is 0.60 per eV per atom."]}, "run_times": {"this_calculation": ["VASP, PBEsol single point, 3 runs (4 atoms, light settings): from 22 s (600 k-points) to 35 s (600 k-points, spin-polarised) on 16 vCPUs, summing to 82 s.", "The learned potential PET-OMat, finite-difference Hessian to precondition DFT's relaxation, 2 runs (4 atoms): 7 to 8 s each on 4 vCPUs (AMD EPYC).", "VASP, PBEsol relaxation, 2 runs (4 atoms): 53 s (432 k-points, 3 steps) and 5.0 min (15×15×15 k-mesh, 4 steps) on 16 vCPUs.", "VASP, PBEsol single point with band energies (4 atoms, 1,024 k-points, bands at 307 k-points): 61 s on 16 vCPUs (AMD EPYC).", "Together these used 2.2 vCPU-hours."]}}